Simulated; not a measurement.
{"formula": "Sr2AuAl4Si3", "space_group": "P-4m2", "property": "electric field gradients and quadrupole couplings", "method": {"name": "r²SCAN", "program": "dft", "known_error": "These runs use's own PAW data, which differ from the ground state's."}, "notes": ["The gradients are for atoms at rest. Vzz is the tensor's principal value of largest size. A coupling is the size of eQVzz/h, for the isotope's tabulated quadrupole moment Q (Stone, IAEA, INDC(NDS)-0833, 2021). A site's number counts its element's sites in the structure's order.", "Spin–orbit coupling is left out, which can move the gradients at and beside Au. In our tests it moved some heavy elements' by next to nothing, and Bi's in Bi₂Se₃ by over half."], "structure": {"cell": {"a": 4.496, "c": 10.246}, "sites": [["Sr", "2g", 0, 0.5, 0.2428], ["Au", "1a", 0, 0, 0], ["Al", "1c", 0.5, 0.5, 0.5], ["Al", "1d", 0, 0, 0.5], ["Al", "2g", 0, 0.5, 0.8767], ["Si", "1b", 0.5, 0.5, 0], ["Si", "2g", 0, 0.5, 0.6256]], "relaxed_in": "r²SCAN", "starting_structure": "a calculated one from the Alexandria database"}, "values": {"sites": {"Sr": {"Vzz_1e21_V_per_m2": 1.89, "asymmetry": 0.45, "isotope": "87Sr", "quadrupole_coupling_size_MHz": 14.0, "highest_NQR_line_MHz": 2.29}, "Au": {"Vzz_1e21_V_per_m2": -23.8, "asymmetry": 0.0, "Vzz_axis": "along c", "isotope": "197Au", "quadrupole_coupling_size_MHz": 315, "highest_NQR_line_MHz": 157}, "Al1": {"Vzz_1e21_V_per_m2": -1.46, "asymmetry": 0.0, "isotope": "27Al", "quadrupole_coupling_size_MHz": 5.18, "highest_NQR_line_MHz": 1.55}, "Al2": {"Vzz_1e21_V_per_m2": -1.24, "asymmetry": 0.0, "isotope": "27Al", "quadrupole_coupling_size_MHz": 4.38, "highest_NQR_line_MHz": 1.31}, "Al3": {"Vzz_1e21_V_per_m2": -1.29, "asymmetry": 0.13, "isotope": "27Al", "quadrupole_coupling_size_MHz": 4.58, "highest_NQR_line_MHz": 1.37}, "Si1": {"Vzz_1e21_V_per_m2": -4.08, "asymmetry": 0.0}, "Si2": {"Vzz_1e21_V_per_m2": -0.8, "asymmetry": 0.18}}}, "ground_state": {"method": "r²SCAN", "program": "dft", "energy_above_hull_meV_per_atom": 111, "magnetic_order": "none"}, "notes_on_the_results": {"notes": ["By Löwdin's projections in the DFT code, Au's d orbitals hold 9.57 electrons, and dxy + dx²−y² − (dxz + dyz)/2 − dz² is +0.01, with z along the axis of Vzz. These counts move charge from anions to cations, so they compare only between sites with like neighbours, and to about 0.03 electron. A positive imbalance makes Vzz more positive, but uneven p orbitals, which aren't counted, often outweigh it.", "The gradient at Au is less sure than the known error says. Those of linear gold(I) were 11 to 38% too small, and those of square-planar gold(III) up to 1.9 mm/s off, most of all where the measured one is near zero.", "At Sr, Al1, Al2, Al3, Si1 and Si2, a coarser mesh of k-points may change the gradient by up to a quarter, or by 0.04 × 10²¹ V/m² where it is small."]}, "run_times": {"this_property": ["r²SCAN single point with electric field gradients (10 atoms, 1,960 k-points): 44 s on 4 vCPUs (Intel Xeon).", "r²SCAN single point with electric field gradients on a coarser k-mesh as a check (10 atoms, 968 k-points): 48 s on 4 vCPUs (Intel Xeon).", "r²SCAN single point (10 atoms, 432 k-points): 35 s on 4 vCPUs (Intel Xeon).", "Together these used 8.5 vCPU-minutes."]}}